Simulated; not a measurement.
{"formula": "KNaMoO4", "space_group": "P2_1/m", "property": "effective masses", "method": {"name": "r²SCAN without spin–orbit coupling or phonons, as the bare bands' conductivity masses, averaged over each edge's carriers at 300 K", "program": "The DFT code and BoltzTraP2 26.3.1"}, "notes": ["A carrier's mass is the harmonic mean over directions.", "The distance to the next band is the least at one k-point, among the states within 0.1 eV of the edge.", "A density-of-states mass gives the effective density of states at 300 K, and can lie under the conductivity mass where a band isn't parabolic.", "Values are capped at 50 mₑ. A heavier mass is only rough, and the interpolation's noise can make it far too light.", "Coordinates of k are in the reciprocal axes of the conventional cell.", "The remaining notes are on the crystal's structure and ground state.", "In a wide-gap oxide of Ti, V, Nb, Ta, Mo or W, the gap in r²SCAN is typically 0 to 15% below the measured edge of absorption, by our tests."], "caution": "Some of these results are doubtful; see the notes after them.", "values": {"electron_mass_mₑ": 5.5, "electron_masses_by_direction_mₑ": {"at 17° from a": 3.6, "along b": 6.5, "at 17° from the normal to the ab plane": 8.7}, "electron_density_of_states_mass_mₑ": 4.9, "effective_density_of_conduction_states_at_300_K_per_cm3": 2.7e+20, "conduction_bottom_at": "Γ", "distance_to_the_next_conduction_band_eV": 0.0, "hole_mass_mₑ": 6.6, "hole_masses_by_direction_mₑ": {"along b": 2.4, "at 3° from c": "over 50", "at 3° from the normal to the bc plane": "over 50"}, "hole_density_of_states_mass_mₑ": 12, "effective_density_of_valence_states_at_300_K_per_cm3": 1.1e+21, "valence_top_at": "near k = (0.33, 0, −0.11)", "distance_to_the_next_valence_band_eV": 0.0}, "structure": {"cell": {"a": 6.032, "b": 6.127, "c": 7.078, "beta": 107.04}, "sites": [["K", "2e", 0.2249, 0.25, 0.4454], ["Na", "2e", 0.3135, 0.25, 0.9696], ["Mo", "2e", 0.77, 0.25, 0.8339], ["O", "2e", 0.9512, 0.25, 0.0787], ["O", "2e", 0.9503, 0.25, 0.6767], ["O", "4f", 0.4197, 0.5217, 0.2099]], "relaxed_in": "r²SCAN", "starting_structure": "a calculated one from the Alexandria database"}, "ground_state": {"method": "r²SCAN", "program": "dft", "energy_above_hull_meV_per_atom": 58, "magnetic_order": "none"}, "notes_on_the_results": {"notes": ["Holes, whose edge lies at a point near k = (0.33, 0, −0.11): 2.37 mₑ along b, 61 at 3° from c and 75 at 3° from the normal to the bc plane, with a harmonic mean of 6.65. Their density-of-states mass, with all bands and valleys, is 12.2 mₑ. At the edge's own wavevector, the next band lies 0.09 eV lower. Among the states within 0.1 eV of the edge, that vertical distance falls to zero."], "on_the_method": {"known_error": "We have no test on bands as narrow as its electrons' and holes', whose masses depend strongly on the functional, and whose real carriers often hop as small polarons."}}, "run_times": {"this_property": ["r²SCAN single point with band energies, 5 runs (14 atoms, 40 k-points): from 7 s (bands at 66 k-points) to 36 s (bands at 258 k-points) on 16 vCPUs (Intel Xeon), summing to 91 s.", "r²SCAN single point with band energies (14 atoms, 40 k-points, bands at 1 k-point): 15 s on 4 vCPUs (Intel Xeon).", "BoltzTraP2, band interpolation and Boltzmann transport (14 atoms, 11 bands, 579 irreducible k-points): 7 s on 4 vCPUs (AMD EPYC).", "Together these used 26 vCPU-minutes."]}}